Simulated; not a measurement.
{"step": "CH3N* → CH2N* + H*", "face": "NiSi₂(111)", "about": "Part of a network of reactions for the thermal atomic layer deposition of NiSi2 on itself. The slab was cut from the crystal at rev-vdW-DF2's lattice (a = 5.437 Å), and is 10.9 Å thick, with its lowest 50% of atoms held and Si outermost. In rev-vdW-DF2 it had the lowest surface energy of 18 endings of 9 low-index faces that aren't polar, each in its smallest cell, at chemical potentials midway between those of the film's equilibria with its two neighbouring solids. In rev-vdW-DF2's tests of this slab with Cl, CO and an adatom, a finer k-mesh than the energies' moved an energy of adsorption by up to 0.02 eV (2.5%), a wider cell (where the site was the same) by 0.009 eV (1.1%), and more held layers by 0.01 eV (1.2%), where the percentages are of those energies' mean size.", "method": "Plane-wave PAW DFT in our DFT code. rev-vdW-DF2 made the structures and vibrations, from starts that learned potentials proposed, and r²SCAN+rVV10, optB88-vdW and RPBE are single points on those structures. optB88-vdW is close kin to rev-vdW-DF2, so their agreement shows little, and RPBE has no dispersion, so it binds large fragments too weakly. A star marks what is adsorbed. Each fragment is alone in its cell on a clean face, where a film that grows is crowded and rough. Energies are electronic, with no zero-point energy unless they say so. The slab is Ni36Si72, with its lowest 54 atoms held, in a cell of 1.15 nm² by 27.5 Å, with a dipole correction. Its k-mesh is 2×2 shifted for structures and 3×3 shifted for energies, which are extrapolated from a Gaussian smearing of 0.2 eV. Each energy had a search for lower electronic states. rev-vdW-DF2's also tested for a magnet, and the other methods have spin only where it found one. Wavenumbers are with the slab held still, so by the reduced mass the stretch of a bond to one of its atoms is too low, by up to about half where that atom is much the lighter. Reactants and products are each at their lowest found, and apart, from runs that aren't among those timed here. Atoms count as bonded within 1.22 times the sum of their covalent radii plus 0.1 Å, and hollows of different stacking aren't told apart.", "search": "The learned potential PET-MAD began 18 scans and 40 guesses with the bonds half made, and refined the lowest, which it also tried at 24 other places. Another learned potential climbed from 32 copies of the lowest tops. DFT tried 3 of the lowest paths, and a lower one may exist. Moves between sites and conformers are taken to be faster than the step. One calculator jumped between all these structures, which is the likely cause of any warning on its trajectory's energy.", "known_errors": ["Against 15 barriers of small molecules on Ru, Rh, Ir and NiAl, derived from measurements (three are those of functionals that match molecular beams, one of them RPBE), the mean absolute error was 0.41 eV (46% of the mean size) in rev-vdW-DF2, 0.50 (55%) in r²SCAN+rVV10, 0.35 (39%) in optB88-vdW and 0.16 (18%) in RPBE. On average rev-vdW-DF2 put the 7 from the gas 0.56 eV (77%) too low, the 5 splittings on the surface 0.29 eV (31%) too low and the 3 recombinations 0.28 eV (22%) too high. In rev-vdW-DF2, 29 differences between them of over 0.2 eV (0.87 on average) were 58% off, and 86% had the right sign. So rev-vdW-DF2 missed our pass mark (0.2 eV and 25%, with differences under 50% off and 85% right in sign). RPBE met it. Trends between faces are barely tested. No measured case had a halogen, a precursor or a large ligand, or was on Mo or a silicide.", "A random 162 steps were searched again on PET-MAD alone, about three times as hard and from another seed. In rev-vdW-DF2 its top was over 0.1 eV lower (about 14% of a typical barrier) in 24, and that much higher in 11. Only 10 of the lower ones were converged saddles that lead to the products, and those were at most 0.5 eV lower.", "As a test of the program alone, VASP made r²SCAN+rVV10 single points on the same structures for 1099 steps of smaller fragments without spin. Its barriers differed from our DFT code's by a mean 0.004 eV (0.6% of their mean size), and by at most 0.03."], "outcome": "The top is a saddle that was converged on DFT's forces, with a negative curvature along its mode. DFT relaxations from its two sides gave the structures before and after it. Those could stop at 0.05 eV/Å, so either may be a shelf and no true minimum.", "top_above_the_reactants_eV": {"rev-vdW-DF2": 0.57, "r²SCAN+rVV10": 0.43, "optB88-vdW": 0.61, "RPBE": 0.49, "range": "0.18 eV, 34% of their mean size (0.18 eV without RPBE)"}, "reaction_energy_eV": {"rev-vdW-DF2": 0.0, "r²SCAN+rVV10": -0.27, "optB88-vdW": -0.02, "RPBE": -0.2, "range": "0.27 eV, 220% of their mean size (0.27 eV without RPBE)", "signs": "too near zero to tell"}, "rates": {"about": "By transition-state theory, at kT/h over the highest in free energy of the top and the two sides, with no tunnelling, diffusion or count of equivalent paths. Where two fragments meet, a constant is per site, and is to be multiplied by both coverages. The adsorbate's atoms vibrate harmonically on a rigid slab, with imaginary modes and those under 50 cm⁻¹ raised to that, which understates the entropy of what is loosely bound.", "°C": [200, 300, 400], "forward": {"rev-vdW-DF2_zero_point_change_to_the_top_eV": -0.18, "rev-vdW-DF2_prefactor_over_the_top_at_300_°C_per_s": "6.4e+12", "log10_rate_constant_per_s": {"rev-vdW-DF2": [8.6, 9.3, 9.9], "r²SCAN+rVV10": [10.1, 10.6, 11.0], "optB88-vdW": [8.2, 9.0, 9.7], "RPBE": [9.5, 10.1, 10.6], "range": [1.9, 1.6, 1.3], "range_without_RPBE": [1.9, 1.6, 1.3]}}, "backward": {"rev-vdW-DF2_zero_point_change_to_the_top_eV": -0.05, "rev-vdW-DF2_prefactor_over_the_top_at_300_°C_per_s": "1.1e+12", "log10_rate_constant_per_s": {"rev-vdW-DF2": [6.4, 7.4, 8.1], "r²SCAN+rVV10": [5.1, 6.3, 7.2], "optB88-vdW": [5.9, 7.0, 7.7], "RPBE": [5.3, 6.4, 7.3], "range": [1.3, 1.1, 0.9], "range_without_RPBE": [1.3, 1.1, 0.9]}}}, "in_rev-vdW-DF2": {"apart": {"CH3N*": "N to 1 Ni and 2 Si", "CH2N*": "N to 1 Si", "H*": "H to 1 Si"}, "along_the_path": {"before": {"eV_against_the_top_on_the_structures_mesh": -0.22, "parting_C1–H4_Å": 1.12, "bonded": "N to 1 Si"}, "top": {"eV_against_the_top_on_the_structures_mesh": 0.0, "parting_C1–H4_Å": 1.47, "bonded": "H to 1 Si; N to 1 Si"}, "after": {"eV_against_the_top_on_the_structures_mesh": -0.55, "parting_C1–H4_Å": 3.65, "bonded": "H to 1 Si; N to 1 Si"}}, "at_the_top": {"bonds_to_the_slab_Å": {"H4–Si(s)": [1.71], "N5–Si(s)": [1.7]}, "own_bonds_Å": {"C1–H2": 1.1, "C1–H3": 1.12, "C1–N5": 1.33}, "bader_charge_e": -1.19, "bader_charges_e": {"C1": 0.52, "H2": 0.04, "H3": 0.02, "H4": -0.26, "N5": -1.52}, "work_function_eV": {"clean": 4.74, "with_it": 4.74}, "largest_move_of_a_slab_atom_Å": 0.17, "wavenumbers_cm-1": "874i 103 201 251 358 545 577 927 1056 1128 1254 1403 1477 2754 2960", "structure_Å": "C1 0.00 0.00 2.24; H2 0.45 0.12 3.24; H3 -0.89 0.65 2.07; H4 0.89 0.95 1.55; N5 0.07 -1.20 1.68; Si(s) 1.46 1.56 0.07; Si(s) -0.36 -1.65 0.10"}}, "run_times": ["a search for a fragment's poses with the learned potential PET-MAD (113 atoms): 173 s on 16 vCPUs (AMD EPYC).", "a search for a step's saddles with the learned potential PET-MAD (113 atoms): 2,106 s on 16 vCPUs (Intel Xeon).", "rev-vdW-DF2 search for a saddle and its ends in our DFT code, with the learned potential PET-MAD choosing the steps, 2 runs (113 atoms): 618 to 655 s each on 16 vCPUs (AMD EPYC, Intel Xeon).", "rev-vdW-DF2 relaxation of a slab in our DFT code (108 atoms): 33 s on 16 vCPUs (AMD EPYC).", "rev-vdW-DF2 single point on a slab in our DFT code, with a search for lower electronic states, 3 runs (108 to 113 atoms): 26 to 305 s each on 16 vCPUs (AMD EPYC).", "r²SCAN+rVV10 single point on a slab in our DFT code, with a search for lower electronic states, 2 runs (108 to 113 atoms): 128 to 153 s each on 16 vCPUs (AMD EPYC).", "optB88-vdW single point on a slab in our DFT code, with a search for lower electronic states, 2 runs (108 to 113 atoms): 47 to 62 s each on 16 vCPUs (AMD EPYC).", "RPBE single point on a slab in our DFT code, with a search for lower electronic states, 2 runs (108 to 113 atoms): 45 to 50 s each on 16 vCPUs (AMD EPYC).", "searches for saddles and their ends with a learned potential, and not DFT (113 atoms): 20 s on one shared H100.", "rev-vdW-DF2 force constants of an adsorbate by finite differences in our DFT code (113 atoms): 484 s on 16 vCPUs (AMD EPYC)."]}